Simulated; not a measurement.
{"formula": "MgNiGe", "space_group": "Pnma", "property": "optical response and colour of a metal", "method": {"name": "r²SCAN", "program": "dft", "known_error": "In our tests on 21 metals, its reflectance near 633 nm missed the measured one by 4 percentage points in the median, but by 19 to 28 in copper, TiN and AuAl₂, and in an earlier test by 38 in VN."}, "notes": ["The spectrum is that of independent particles, without local fields or spin–orbit coupling. The free electrons' damping isn't calculated, but taken as 0.1 eV. The transitions between bands are smeared by 0.1 eV, and their lifetimes, which would smooth peaks and dips, are left out.", "A reflectance is a flat surface's at normal incidence, and the colour is that of its mirror reflection in daylight. They and ε are means over polarisations. The film is free-standing and has that mean ε, and the sunlight is AM1.5G. The sphere is far smaller than the wavelength, and a value for a range is a mean over photon energy. The dip is the lowest clear local minimum from 390 to 750 nm, and its place is only rough.", "The lowest plasmon is taken as the first energy at which ε₁ rises through zero with an ε₂ under 2, or under 5 if that zero is sharp. The strongest peak of energy loss can lie far higher. Over 8 eV ε₁ often grazes zero, so the plasmon can be many eV wide, and another zero could have counted. Its energy hasn't been tested against measurement."], "caution": "The crystal's structure or ground state is in some doubt; see the notes after the results.", "structure": {"cell": {"a": 6.449, "b": 4.044, "c": 6.879}, "sites": [["Mg", "4c", 0.0035, 0.25, 0.1886], ["Ni", "4c", 0.3464, 0.25, 0.9444], ["Ge", "4c", 0.2094, 0.25, 0.6175]], "relaxed_in": "r²SCAN", "starting_structure": "a calculated one from the Open Quantum Materials Database"}, "values": {"unscreened_plasma_energy_of_free_electrons_eV": 4.61, "least_unscreened_plasma_energy_over_polarisations_eV": 3.52, "polarisation_of_plasmon_and_onset": "along b", "lowest_plasmon_eV": 16.59, "interband_onset_eV": null, "reflectance_percent": {"450 nm": 42, "550 nm": 51, "633 nm": 59, "650 nm": 59}, "permittivity_at_633_nm": {"ε1": -6.1, "ε2": 15}, "dip_in_reflectance": {"wavelength_nm": 420, "reflectance_percent": 40}, "interband_ε2": {"0.5 eV": 45, "0.75 eV": 46, "1 eV": 46, "1.25 eV": 33, "1.5 eV": 22, "2 eV": 14, "3 eV": 9.9, "5 eV": 7.0}, "plasmonic_quality_−ε1/ε2_at_633_nm": 0.41, "colour_CIELAB": {"L*": 77, "a*": 3, "b*": 10, "C*": 11}, "sunlight_absorbed_by_an_opaque_piece_percent": 39, "daylight_through_a_10_nm_film_percent": 35, "width_of_hyperbolic_range_eV": 0.0, "absorption_of_a_small_sphere_in_water_um2_per_um3": {"400 to 700 nm": 20, "700 to 1350 nm": 4.9}, "mean_interband_ε2_from_800_to_2500_nm": 38}, "ground_state": {"method": "r²SCAN", "program": "dft", "energy_above_hull_meV_per_atom": 0, "magnetic_order": "none"}, "notes_on_the_results": {"notes": ["The free electrons' plasma energy is 4.61 eV (3.5 along a, 5.6 along b and 4.5 along c). The plasmon is given for light polarised along b, where the crystal conducts best. That polarisation's ε₁ first rises through zero at 2.54 eV, but with an ε₂ of 7.8 that is too damped to count as a plasmon. The lowest zero that is sharp, or has little loss, is the plasmon at 16.59 eV.", "Up to 8 eV, the mean ε₂ of the transitions between bands has a local peak of 14 at 3.5 eV. For light polarised along b, the ε₂ of the transitions between bands is already over 1 at 0.3 eV, the lowest energy that is looked at, so no onset is given. A clear window, in which it stays under 1 just above the plasmon, is looked for only where the plasmon lies under 5 eV.", "At 633 nm, by axis, ε is −2.4 + 16i along a, −6.3 + 12i along b and −9.7 + 16i along c. Depending on the polarisation, it reflects 53% along a, 58% along b and 65% along c, a contrast of 11 points by the unrounded values.", "The absorption of a small sphere of it in water has no strong, clear peak between 0.5 and 5 eV, but rises to 71 μm² per μm³ by 5 eV. The sphere's plasmon needs ε₁ near −3.5 and a small ε₂.", "From 2.23 eV to 3.37 eV, ε₁ is negative for one polarisation and positive for another, and that is the widest of several such stretches. But to count as hyperbolic it has to be larger in size than ε₂ in both, and no such range is 0.05 eV wide. Within that stretch it comes nearest at 2.40 eV, where ε is 3.8 + 14i along a, −1.7 + 8.4i along b and −4.4 + 10i along c.", "The remaining notes are on the crystal's structure and ground state.", "The crystal's relaxation moved far from the starting structure."]}, "run_times": {"this_property": ["r²SCAN single point with independent-particle optics (12 atoms, 320 k-points, 160-point k-mesh for the optics, 161 bands, k·p interpolation between the k-points): 2.1 min on 4 vCPUs (AMD EPYC)."]}}